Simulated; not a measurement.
{"formula": "SrCaGa2Al2", "space_group": "P-3m1", "property": "orbital make-up of the electronic states", "method": {"name": "r²SCAN, with Löwdin's projections of the states", "program": "our DFT code", "known_error": "In our tests on 61 crystals, our DFT code and VASP agreed within 0.05 eV on a centre and 1 point on a share nine times in ten, but another choice of orbitals often changes a share by 10 to 60% of itself, and typically moves a centre by 0.1 eV, or by 0.3 for an early metal's d and 0.7 for a metal's p."}, "notes": ["Our DFT code projects the states on free atoms' orbitals, made orthogonal by Löwdin's method, and our own script averages over energy, so counts and shares are approximate.", "A shell's centre is the mean energy of the middle 80% of its filled states, over all its element's atoms, and its marks are the means around their 10% and 90% points. Its count includes its share of the bonds, so a formally empty shell has one too.", "Energies are from the Fermi level, and states are counted down to −17 eV. A shell may have gaps between its marks, so its centre is a mean and needn't be a level. Weight in a distant band can pull a mark far out, and the centre too.", "Densities of states are of both spins, and are converged to about 5%, except beside narrow peaks and in dips. Those at the Fermi level are averaged over about 0.1 eV, so beside a steep edge they take in its tail.", "The rest of the states lies in shells that aren't named, such as most elements' outer s, or in no orbital, as between the atoms. Most metals' empty p shells aren't projected on, so their neighbours' counts and shares take in part of that weight.", "The empty d shells of Sr and Ca are projected on for the shares, and not for the counts.", "The d shells of Sr and Ca are wide enough to take in part of the neighbours' states, so their weight at the Fermi level can be too high."], "caution": "The crystal's structure or ground state is in some doubt; see the notes after the results.", "structure": {"cell": {"a": 4.374, "c": 9.08}, "sites": [["Sr", "1a", 0, 0, 0], ["Ca", "1b", 0, 0, 0.5], ["Ga", "2d", "1/3", "2/3", 0.264], ["Al", "2d", "1/3", "2/3", 0.7364]], "relaxed_in": "r²SCAN", "starting_structure": "a calculated one from the Alexandria database"}, "values": {"filled_shells": {"Ga 4s": {"electrons_per_atom": 1.1, "centre_eV": -6.62, "lower_mark_eV": -8.2, "upper_mark_eV": -3.0}, "Ga 4p": {"electrons_per_atom": 2.8, "centre_eV": -2.08, "lower_mark_eV": -5.2, "upper_mark_eV": -0.5}, "Al 3p": {"electrons_per_atom": 2.5, "centre_eV": -2.36, "lower_mark_eV": -6.9, "upper_mark_eV": -0.5}}, "states_at_the_fermi_level_per_eV_per_atom": 0.29, "mean_states_per_eV_per_atom_in_ranges_from_the_fermi_level": {"−1.5 to 0 eV": 0.57, "−0.3 to 0 eV": 0.23, "0 to 0.3 eV": 0.32, "0 to 1.5 eV": 0.36}, "shares_at_the_fermi_level_percent": {"Ga 4p": 47, "Al 3p": 18, "Sr 4d": 16, "Ca 3d": 15, "the rest": 4}, "states_at_the_fermi_level_per_eV_per_atom_of_its_element": {"Sr 4d": 0.29, "Ca 3d": 0.25, "Ga 4s": 0.004, "Ga 4p": 0.41, "Al 3p": 0.16}}, "ground_state": {"method": "r²SCAN", "program": "our DFT code", "energy_above_hull_meV_per_atom": 31, "magnetic_order": "ferrimagnetic"}, "notes_on_the_results": {"notes": ["Within 1.5 eV of the Fermi level the density of states, per eV and atom and averaged over about 0.1 eV, is highest (0.79) at −0.55 eV. It stays above half of that from −2.43 to −0.33 eV, which reaches beyond those 1.5 eV. Within 1.5 eV of the Fermi level it is lowest (0.22) at −0.15 eV.", "The remaining notes are on the crystal's structure and ground state.", "DFT often gives a metal weak moments that the real one lacks, so this one's may not be real."]}, "run_times": {"this_property": ["Our DFT code, r²SCAN single point with density of states, 2 runs (6 atoms, 324 k-points, 2,312-point k-mesh for the density of states, spin-polarised): 20 to 25 s each on 16 vCPUs (AMD EPYC).", "Of these, the runs added for the analysis of the shells (methods run: r²SCAN) used 5.3 vCPU-minutes.", "Of these, the runs added for the analysis of the Fermi level (methods run: r²SCAN) used 6.7 vCPU-minutes.", "A calculation may also rest on runs that weren't added for it."]}}